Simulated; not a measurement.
{"what": "The passage of one Na atom through monolayer h-BN with a single B vacancy.", "series": ["Metals through monolayer h-BN with a single B vacancy (the metal changes)", "Na through monolayer h-BN with a single B vacancy, under biaxial tension (the strain changes)", "Na through openings in monolayer h-BN (the opening changes)"], "method": "Plane-wave PAW DFT in our DFT code, with a smooth cutoff about 510 eV, Gaussian smearing of 0.01 eV, a dipole correction and a search for lower electronic states at each minimum and top. Structures, and every value that names no other method, are from r²SCAN+rVV10 on Γ alone, at its own lattice constant. The values of HSE06+rVV10, rev-vdW-DF2, RPBE are single points at those structures, and not their own minima or saddles. HSE06's rVV10 has our DFT code's own fitted damping. RPBE has no dispersion. The periodic cell is neutral, with one guest, and the sheet free-standing, with no substrate, metal film or field. Energies are static, with no zero-point or thermal terms, and with collinear spin and no spin–orbit coupling.", "search": "The learned potential PET-MAD-S 1.6 proposed the structures: it dropped the atom on up to ten spots of each face (or of one, where they're alike) and put it at 16 random places in the sheet, all within 2.3 Å of the defect's middle, and relaxed 11 ways through, of which 1 had its minima relaxed in DFT. The minima and tops given here were then relaxed in r²SCAN+rVV10, with every atom free and the cell fixed, the tops by a climbing elastic band. The atom was also dropped into the widest channel in r²SCAN+rVV10 itself. The path is the lowest over all those hops, which may be joined through copies by symmetry. Hops that looked far lower than the highest weren't climbed. No path was tried on which the atom stays behind in place of one of the sheet's, so a lower route may exist.", "lab_check": "The barriers are unchecked, as we found no measured one for a metal's passage through a known opening. Against related measurements, mostly on supported sheets or bulk crystals, r²SCAN+rVV10 missed two of our marks. Taking a top under the free atom's energy plus 0.3 eV as passable, it gave 4 of 5 reported outcomes (3 of them inferred with DFT's help), but not the only one that was blocked, Au at bilayer silica. For K on graphene it gave a binding 46% (0.46 eV) stronger, and a height just over 7% lower, than those on graphite, against marks of 25% and 7%. It met our marks on 6 bond lengths in graphene's holes (1.2% off on average; 4 are EXAFS fits of N-doped carbon powders) and on adatoms' sites and magnetism (5 of 6 right, but not Co's site).", "known_errors": "The search can miss a lower path or minimum. A second one, with other random starts and twice the effort, moved 5 of 58 random cases' barriers by over 0.1 eV: one down by 0.4 eV (53%), and four up by 8 to 14%. Another learned potential led DFT to a barrier over 0.1 eV lower in 2 of 27 (by 4 to 5%), and to such a deeper minimum in 1 of 28 (by 7% of its binding). Cells about twice as large moved 10 barriers by 0.05 eV on average (1.5% of their mean, but 45% of the smallest), and their binding energies by up to 7%, though the cases that depend most on the k-mesh weren't among them. In 4 cases VASP, on the same structures, differed by up to 0.02 eV in the barrier (at most 8%) and up to 0.13 eV in the binding energy (29% of that one).", "definitions": "A minimum counts if the guest has pulled none of the sheet's atoms from its place and lies within 3.1 Å of the defect's axis, or else only where no other was found. A landing is the lowest such one that an atom dropped from that side relaxed into, which can lie within the sheet, or at which the proposed paths stopped at over 0.5 Å from the middle on that side, if the way from there has the same top. A barrier is the path's top over that landing, so it leaves out the energy to get away again afterwards. The binding energy is the free atom's and the empty sheet's, less that of the deepest minimum that counts, which needn't lie on the path. A height is over the sheet's middle plane, as that lies about the atom. The solid metal is bcc Na.", "empty_sheet": {"cell": "N36B35", "unstrained_lattice_constant_A": 2.499, "faces_are_alike": true, "widest_straight_channel_radius_to_the_nuclei_A": 1.56, "buckling_A": 0.51, "cell_moment_muB": {"r²SCAN+rVV10": 1.0, "HSE06+rVV10": 1.0, "rev-vdW-DF2": 1.0, "RPBE": 1.0}, "highest_filled_and_lowest_empty_level_from_the_upper_vacuum_eV": {"r²SCAN+rVV10": [-6.07, -4.8], "HSE06+rVV10": [-6.62, -4.47]}, "about": "This is the lowest form that was found from starts near the plain cut. One whose atoms have hopped to other sites could be lower.", "largest_move_as_the_opening_relaxed_A": 0.3}, "free_atom_moment_muB": {"r²SCAN+rVV10": 1.0, "HSE06+rVV10": 1.0, "rev-vdW-DF2": 1.0, "RPBE": 1.0}, "outcome": "In r²SCAN+rVV10 the opening holds the atom 4.0 eV more tightly than the perfect sheet does, so getting away costs more than passing.", "energies": {"barrier_from_above_eV": {"r²SCAN+rVV10": 3.16, "HSE06+rVV10": 3.31, "rev-vdW-DF2": 3.02, "RPBE": 2.94}, "binding_energy_eV": {"r²SCAN+rVV10": 4.15, "HSE06+rVV10": 4.09, "rev-vdW-DF2": 4.09, "RPBE": 3.78}, "top_over_the_free_atom_eV": {"r²SCAN+rVV10": -0.99, "HSE06+rVV10": -0.77, "rev-vdW-DF2": -1.08, "RPBE": -0.84}, "deepest_minimum_over_the_solid_metal_eV": {"r²SCAN+rVV10": -3.02}, "top_over_the_solid_metal_eV": {"r²SCAN+rVV10": 0.14}, "deepest_minimum_over_an_adatom_on_the_perfect_sheet_eV": {"r²SCAN+rVV10": -4.01, "HSE06+rVV10": -3.95, "rev-vdW-DF2": -3.94, "RPBE": -3.81}, "top_over_an_adatom_on_the_perfect_sheet_eV": {"r²SCAN+rVV10": -0.85, "HSE06+rVV10": -0.64, "rev-vdW-DF2": -0.92, "RPBE": -0.86}}, "agreement": {"barrier_from_above": "The 4 functionals span 0.37 eV (12% of r²SCAN+rVV10's value), and agree on the sign.", "binding_energy": "The 4 functionals span 0.37 eV (9% of r²SCAN+rVV10's value), and agree on the sign.", "top_over_the_free_atom": "The 4 functionals span 0.31 eV (31% of r²SCAN+rVV10's value), and agree on the sign."}, "rates": {"about": "log₁₀ of the passages a second of an atom at the upper landing, by Arrhenius's law with an assumed, and not calculated, attempt frequency of 10¹³ per second. It leaves out getting away on the far side, and the atom's leaving by easier ways.", "at_100_C": {"r²SCAN+rVV10": -29.7, "HSE06+rVV10": -31.7, "rev-vdW-DF2": -27.8, "RPBE": -26.7, "spread_in_decades": 5.0}, "at_400_C": {"r²SCAN+rVV10": -10.7, "HSE06+rVV10": -11.8, "rev-vdW-DF2": -9.6, "RPBE": -9.0, "spread_in_decades": 2.8}}, "landing_from_above": {"height_A": 1.91, "nearest_neighbours_A": {"N": [2.31, 2.31, 2.31]}, "guest_hirshfeld_moment_muB": 0.01, "guest_bader_charge_e": 0.89, "largest_move_of_a_sheet_atom_A": 0.69, "cell_moment_muB": {"r²SCAN+rVV10": 2.0, "HSE06+rVV10": 2.0, "rev-vdW-DF2": 2.0, "RPBE": 2.0}, "highest_filled_and_lowest_empty_level_from_the_upper_vacuum_eV": {"r²SCAN+rVV10": [-5.28, -3.41], "HSE06+rVV10": [-5.7, -3.1]}}, "top_of_the_path": {"height_A": -0.06, "nearest_neighbours_A": {"N": [1.99, 1.99, 1.99], "B": [2.5, 2.5, 2.55, 2.55]}, "guest_hirshfeld_moment_muB": 0.07, "guest_bader_charge_e": 0.83, "largest_move_of_a_sheet_atom_A": 1.26, "cell_moment_muB": {"r²SCAN+rVV10": 2.0, "HSE06+rVV10": 2.0, "rev-vdW-DF2": 2.0, "RPBE": 2.0}, "highest_filled_and_lowest_empty_level_from_the_upper_vacuum_eV": {"r²SCAN+rVV10": [-5.56, -4.84], "HSE06+rVV10": [-5.79, -4.62]}, "energy_of_bending_the_sheet_alone_eV": 1.16}, "path": {"about": "From above to below, in r²SCAN+rVV10. Energies count from the landing from above, and the images' include the smearing's entropy.", "steps": [{"minimum_eV": 0.0, "height_A": 1.91, "nearest_neighbours_A": {"N": [2.31, 2.31, 2.31]}}, {"hop": "climbed", "top_eV": 3.16, "images_height_A": [1.91, 1.83, 1.69, 1.11, -0.06, -1.15, -1.76, -1.86, -1.91], "images_eV": [0.0, 0.08, 0.34, 1.41, 3.16, 1.51, 0.29, 0.04, 0.0], "images_cell_moment_muB": [2.0, 2.0, 2.0, 2.0, 2.0, 2.0, 2.0, 2.0, 2.0]}, {"minimum_eV": 0.0, "height_A": -1.91, "nearest_neighbours_A": {"N": [2.31, 2.31, 2.31]}}], "crosses_this_far_from_the_axis_A": 0.2}, "structures": {"about": "Cartesian positions in Å, from r²SCAN+rVV10, of the guest and of 24 of the sheet's atoms about its way.", "cell": [[14.996, 0.0, 0.0], [-7.498, 12.987, 0.0], [0.0, 0.0, 14.0]], "empty": ["N 1.34 -0.78 0.00", "B -1.26 2.16 0.10", "N 0.02 1.59 0.26", "N -1.25 3.62 0.09", "B 1.22 -2.18 0.00", "N 2.50 -2.89 0.01", "B 2.50 0.03 0.00", "N 3.75 -0.72 -0.01", "B 1.28 2.18 0.10", "N 2.52 1.46 0.01", "B 0.00 4.34 0.08", "N 1.26 3.63 0.08", "B 3.74 -2.16 0.00", "B 3.76 2.18 0.00", "N -3.76 -0.73 -0.09", "B -3.75 -2.17 -0.08", "N -2.51 -2.91 -0.08", "B -2.50 0.01 -0.10", "N -1.37 -0.81 -0.26", "B -3.75 2.16 0.00", "N -2.50 1.44 0.00", "B 0.00 -4.35 0.00", "B -1.25 -2.20 -0.10", "N -0.01 -2.91 -0.02"], "landing_from_above": ["Na 0.00 0.00 2.14", "N 1.35 -0.78 0.44", "B -1.25 2.17 0.18", "N 0.00 1.56 0.43", "N -1.25 3.62 0.05", "B 1.25 -2.17 0.19", "N 2.51 -2.89 0.06", "B 2.50 0.00 0.19", "N 3.76 -0.72 0.06", "B 1.25 2.17 0.18", "N 2.50 1.45 0.13", "B 0.00 4.33 0.01", "N 1.25 3.62 0.05", "B 3.75 -2.17 0.02", "B 3.75 2.16 0.01", "N -3.76 -0.72 0.05", "B -3.75 -2.17 0.01", "N -2.51 -2.89 0.05", "B -2.50 0.00 0.18", "N -1.35 -0.78 0.43", "B -3.75 2.16 0.01", "N -2.51 1.45 0.12", "B 0.00 -4.33 0.01", "B -1.25 -2.17 0.18", "N 0.00 -2.89 0.13"], "top_of_the_path": ["Na -0.14 -0.08 -0.19", "N 1.50 -0.94 -0.92", "B -1.26 2.21 -0.28", "N -0.07 1.77 -0.92", "N -1.26 3.64 -0.06", "B 1.29 -2.19 -0.28", "N 2.53 -2.91 -0.07", "B 2.56 -0.04 -0.63", "N 3.79 -0.73 -0.31", "B 1.24 2.23 -0.63", "N 2.49 1.44 -0.58", "B 0.01 4.35 -0.13", "N 1.26 3.65 -0.31", "B 3.77 -2.17 -0.13", "B 3.74 2.16 -0.35", "N -3.80 -0.73 0.34", "B -3.78 -2.18 0.32", "N -2.53 -2.92 0.34", "B -2.55 -0.02 0.47", "N -1.52 -0.88 0.99", "B -3.72 2.15 0.11", "N -2.45 1.41 0.11", "B 0.00 -4.30 0.11", "B -1.29 -2.20 0.47", "N -0.01 -2.82 0.11"]}, "run_times": ["relaxation with r²SCAN+rVV10 in our DFT code (2 atoms): 4 s on 8 vCPUs (AMD EPYC).", "starting structures, relaxed by the learned potential PET-MAD-S 1.6 (71 atoms): 75 s on 4 vCPUs (AMD EPYC).", "r²SCAN+rVV10 relaxations in our DFT code, with searches for lower electronic states, 17 runs (71 to 72 atoms): 71 to 359 s each on 16 vCPUs (AMD EPYC).", "a search for resting places and paths, by the learned potential PET-MAD-S 1.6 (72 atoms): 387 s on 8 vCPUs (Intel Xeon).", "r²SCAN+rVV10 climbing elastic band in our DFT code, with a search for lower electronic states at its top (72 atoms): 856 s on 16 vCPUs (Intel Xeon).", "single points in our DFT code, with searches for lower electronic states, by r²SCAN+rVV10, rev-vdW-DF2, RPBE, 4 runs (1 to 72 atoms): 56 to 300 s each on 16 vCPUs (AMD EPYC, Intel Xeon).", "HSE06+rVV10 single point in our DFT code, started from r²SCAN+rVV10's, with searches for lower electronic states, 4 runs (1 to 72 atoms): 15 to 38 s each on one H200.", "single points in our DFT code, with searches for lower electronic states, by r²SCAN+rVV10 (71 atoms): 54 s on 16 vCPUs (Intel Xeon).", "r²SCAN+rVV10 relaxation of the solid metal in our DFT code (1 atoms): 18 s on 8 vCPUs (AMD EPYC)."]}